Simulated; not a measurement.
{"formula": "Rb4K2Fe2O5", "space_group": "C2/m", "property": "lattice thermal conductivity", "of": {"temperature_K": 300}, "method": {"name": "the phonons' Boltzmann equation with three-phonon, four-phonon and isotope scattering but none by spins, and wave-like tunnelling between branches, on forces from r²SCAN+U", "program": "The DFT code, phono3py 4.13 and FourPhonon 1.3, with our own scripts for the force constants", "known_error": "In our tests near 300 K, some in PBEsol, crystals that were too anharmonic for this method or had imaginary modes came out at 0.3 to 4 times the measured value."}, "notes": ["Rb and K are ordered here on sites with like surroundings, over which a real sample may mix them at random. The conductivity is the ordered model's. Scattering by disorder is left out, so the disordered alloy's may be several times lower, above all where it mixes unlike masses.", "The forces are those of the antiferromagnetic state that was calculated, at 0 K. Heat that the spins carry is left out, and so is their scattering of phonons. That scattering would lower the lattice's part, above all where the spins are disordered. In our test at 300 K, MnF₂, MnO and MnTe, and NiO and Fe₂O₃ with a U, came out at 0.7 to 1.4 times their measured conductivities, but Cr₂O₃ at 3.4 times.", "An element's sites are numbered in the order in which the structure lists them.", "Wavevectors q are in the reciprocal axes of the conventional cell.", "The remaining notes are on the crystal's structure and ground state.", "In our tests on oxides, the gap in r²SCAN with a U missed measured ones by 0.5 eV on average, and was about as often too wide as too narrow.", "r²SCAN+U can choose the wrong magnetic order, or give one to a crystal that really has none."], "caution": "Some of these results are doubtful; see the notes after them.", "structure": {"cell": {"a": 6.903, "b": 11.776, "c": 6.854, "beta": 90.56}, "sites": [["Rb", "4g", 0, 0.2421, 0], ["Rb", "4i", 0.3336, 0, 0.6815], ["K", "4h", 0, 0.2213, 0.5], ["Fe", "4i", 0.1978, 0, 0.195], ["O", "2a", 0, 0, 0], ["O", "8j", 0.2048, 0.3626, 0.712]], "relaxed_in": "r²SCAN+U (U = 2.5 eV on Fe)", "starting_structure": "a calculated one from the Open Quantum Materials Database"}, "values": {"conductivity_W_per_m_K": null}, "ground_state": {"method": "r²SCAN+U", "program": "dft", "energy_above_hull_meV_per_atom": 0, "magnetic_order": "antiferromagnetic"}, "notes_on_the_results": {"notes": ["The conductivity isn't settled, since at 300 K the calculated widths of its phonons are on average 49.0% of their frequencies, counting none as over 100%, and we trust this perturbation theory only up to 8%. Without four-phonon scattering, whose calculated rates are unsure once they are so high, the mean width would be 23.5%. The fitted force constants give no imaginary phonon.", "The solution itself came to 0.34 W/(m K), as a mean over directions. That and the figures below may be far off, and count as no values. In our tests, crystals that were too anharmonic mostly came out at 0.4 to 0.9 times their measured conductivities, but CuI at 4 times. The force constants were fitted to the forces in 54 randomly displaced supercells, with Born charges found by perturbation theory with PBEsol+U, on the crystal as relaxed in that, with a U of 3.5 eV on Fe.", "By direction, the solution came to 0.33 W/(m K) along a, 0.39 along b and 0.29 along c, and its principal values are 0.21, 0.39 and 0.41. The lowest lies 40° from c.", "The heat capacity is 1.74 MJ/(m³ K). In displacements as large as classical thermal motion's, the cubic forces are 26% of the harmonic ones. The strongest bonds set that figure, which says little of a loosely held atom. Over all the modes, most of which carry little heat, the phonons' widths are on average 49.0% of their frequencies, and would be 23.5% without four-phonon scattering. Four-phonon collisions make 53% of the scattering of those that carry the heat.", "Half of the heat is carried by phonons below 142 cm⁻¹, and nine tenths below 603, in a spectrum that reaches 699 and whose widest gap runs from 292 to 567. Half is carried by free paths of over 0.28 nm, in modes that hold 6.9% of the heat capacity. Half is carried by phonons that are faster than 1.2 km/s, and half by those that live longer than 0.27 ps. These medians follow whichever modes still carry the heat, so more scattering can raise them.", "By frequency, in steps of 100 cm⁻¹ from zero, the shares of the heat are 32, 28, 21, 0, 0, 7 and 12%. By branch, counted from the lowest at each wavevector, the first 6 carry 2, 10, 3, 1, 2 and 2%, and the other 33 together 80%.", "These are the 8 modes with the largest shares of the heat on this mesh of 630 wavevectors, each with its number of equivalent wavevectors, its frequency, speed and lifetime, and their joint share: branch 2 at q = (0, 1/5, 0), ×2, 13 cm⁻¹, 2.2 km/s, 2.4 ps, 1.6%; branch 2 at q = (2/7, 0, 0), ×2, 27 cm⁻¹, 2.2 km/s, 2.9 ps, 1.4%; branch 2 at q = (1/7, 0, −1/9), ×2, 17 cm⁻¹, 2.2 km/s, 1.8 ps, 1.1%; branch 37 at q = (0, 0, 1/9), ×2, 586 cm⁻¹, 6.8 km/s, 0.49 ps, 1.0%; branch 1 at q = (1/7, 0, 0), ×2, 14 cm⁻¹, 2.2 km/s, 1.2 ps, 1.0%; branch 3 at q = (0, 1/5, 0), ×2, 22 cm⁻¹, 3.8 km/s, 0.51 ps, 1.0%; branch 38 at q = (0, 1/5, 1/9), ×4, 620 cm⁻¹, 5.6 km/s, 0.34 ps, 0.9%; branch 2 at q = (0, 0, 1/9), ×2, 13 cm⁻¹, 2.3 km/s, 1.1 ps, 0.7%. The modes nearest Γ also stand for the longer waves that the mesh misses, so their shares, and those of the lowest frequencies, depend on the mesh. The four-phonon rates are sampled at random, so the lifetime and share of a mode that is scattered mostly that way can be far off.", "It would be 66% higher without four-phonon scattering, the same with one isotope of each element, and the same by relaxation times. Tunnelling between modes gives 82% of it, or 0.28 W/(m K), which is left out of the shares of the heat above. In grains of 100 nm, whose walls scatter every phonon, it is 0.34 W/(m K), or 100% as much. That includes 0.28 W/(m K) of tunnelling, which was calculated again with the walls' scattering added to the modes' widths. Of the heat in those grains, tunnelling aside, half is carried below 143 cm⁻¹ and nine tenths below 603, and the lowest three branches carry 15%. With tunnelling, the conductivity within such a grain is 0.33 W/(m K) along a, 0.39 along b and 0.29 along c. Tunnelling isn't calculated again for the mean values without four-phonon scattering and with one isotope of each element, but is held at 0.28 W/(m K).", "By the fitted force constants, the lowest optical mode at Γ is 42 cm⁻¹, with 75% of its kinetic energy on O (73% on O1), 12% on Rb and 11% on Fe; and the lowest mode of the waves that double the cell, at q = (1/2, 1/2, 0), is 9 cm⁻¹, with 62% of its kinetic energy on O (59% on O1), 22% on Rb (18% on Rb2) and 15% on Fe. Under 40 cm⁻¹ the fit can be off by tens of cm⁻¹, and can hide a weak instability. A mode can be low because its atoms are heavy, so these shares needn't show which atom is held most loosely.", "At 300 K its phonons are strongly damped. Heat then also shifts their frequencies, which is left out, and can change the value by a third or more.", "In its harmonic spectrum, by frozen waves, a mode at Γ or on the zone's boundary is too soft, beside the calculation's noise, to be sure of its frequency or that it's real."]}, "run_times": {"this_property": ["Drawing of randomly displaced supercells: 2 s on 4 vCPUs (AMD EPYC).", "r²SCAN+U single point, 58 runs (spin-polarised): from 19 s (78 atoms, 2 k-points) to 3.7 min (130 atoms, 6 k-points) on 16 vCPUs (AMD EPYC), summing to 53 min.", "PBEsol+U single point, 2 runs (26 atoms, 16 k-points, spin-polarised): 22 to 25 s each on 4 vCPUs (AMD EPYC).", "PBEsol+U single point (26 atoms, 72 k-points, spin-polarised): 21 s on 16 vCPUs (AMD EPYC).", "PBEsol+U search for the lowest filling of the orbitals (26 atoms, 6 k-points, spin-polarised, light settings): 11 s on 4 vCPUs (AMD EPYC).", "PBEsol+U relaxation (26 atoms, 16 k-points, spin-polarised, 5 steps): 15 s on 16 vCPUs (AMD EPYC).", "PBEsol+U single point with band energies, 2 runs (26 atoms, 72 k-points, spin-polarised): 18 s (bands at 5 k-points) and 38 s (bands at 74 k-points) on 16 vCPUs (AMD EPYC).", "PBEsol+U DFPT permittivity and Born charges with their ground state (26 atoms, 36 k-points, further k-points of its own for the field's response, spin-polarised): 1.8 min on 16 vCPUs (AMD EPYC).", "phono3py and FourPhonon, phonon Boltzmann transport with three-phonon scattering and randomly sampled four-phonon processes, after a fit of force constants to given forces (13 atoms, 630 three-phonon q-points): 5.8 min on 16 vCPUs (Intel Xeon).", "Together these used 17 vCPU-hours."]}}